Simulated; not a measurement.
{"formula": "Ba4Pt2Ga3", "space_group": "C2/m", "property": "electric field gradients and quadrupole couplings", "method": {"name": "r²SCAN", "program": "dft", "known_error": "These runs use's own PAW data, which differ from the ground state's."}, "notes": ["The gradients are for atoms at rest. Vzz is the tensor's principal value of largest size. A coupling is the size of eQVzz/h, for the isotope's tabulated quadrupole moment Q (Stone, IAEA, INDC(NDS)-0833, 2021). A site's number counts its element's sites in the structure's order.", "Spin–orbit coupling is left out, which can move the gradients at and beside Pt. In our tests it moved some heavy elements' by next to nothing, and Bi's in Bi₂Se₃ by over half.", "We haven't compared a gradient at Pt with measurement, so the known error doesn't cover it."], "caution": "Some of these results are doubtful; see the notes after them.", "values": {"sites": {"Ba1": {"Vzz_1e21_V_per_m2": -10.2, "asymmetry": 0.63, "isotope": "137Ba", "quadrupole_coupling_size_MHz": 58.1, "highest_NQR_line_MHz": 30.9}, "Ba2": {"Vzz_1e21_V_per_m2": -10.3, "asymmetry": 0.6, "isotope": "137Ba", "quadrupole_coupling_size_MHz": 59.0, "highest_NQR_line_MHz": 31.2}, "Pt": {"Vzz_1e21_V_per_m2": 20.6, "asymmetry": 0.04, "Vzz_axis": "at 71° to its shortest bond (to Ga)"}, "Ga1": {"Vzz_1e21_V_per_m2": 8.22, "asymmetry": 0.61, "isotope": "69Ga", "quadrupole_coupling_size_MHz": 34.0, "highest_NQR_line_MHz": 18.0}, "Ga2": {"Vzz_1e21_V_per_m2": 4.28, "asymmetry": 0.81, "isotope": "69Ga", "quadrupole_coupling_size_MHz": 17.7, "highest_NQR_line_MHz": 9.78}}}, "structure": {"cell": {"a": 17.328, "b": 4.188, "c": 7.88, "beta": 108.68}, "sites": [["Ba", "4i", 0.2338, 0, 0.1894], ["Ba", "4i", 0.4217, 0, 0.6049], ["Pt", "4i", 0.4163, 0, 0.0468], ["Ga", "2a", 0, 0, 0], ["Ga", "4i", 0.0956, 0, 0.7746]], "relaxed_in": "r²SCAN", "starting_structure": "a calculated one from the Alexandria database"}, "ground_state": {"method": "r²SCAN", "program": "dft", "energy_above_hull_meV_per_atom": 103, "magnetic_order": "none"}, "notes_on_the_results": {"notes": ["By Löwdin's projections in the DFT code, Pt's d orbitals hold 9.04 electrons, and dxy + dx²−y² − (dxz + dyz)/2 − dz² is −0.11, with z along the axis of Vzz. These counts move charge from anions to cations, so they compare only between sites with like neighbours, and to about 0.03 electron. A positive imbalance makes Vzz more positive, but uneven p orbitals, which aren't counted, often outweigh it.", "The gradient at Pt is what is left of large parts that cancel.", "At Ba1, Ba2, Ga1 and Ga2, a coarser mesh of k-points may change the gradient by up to a quarter, or by 0.04 × 10²¹ V/m² where it is small.", "Where the asymmetry is near 1, Vzz's sign and axis say little."]}, "run_times": {"this_property": ["r²SCAN single point with electric field gradients (9 atoms, 1,440 k-points): 40 s on 16 vCPUs (Intel Xeon).", "r²SCAN single point with electric field gradients on a coarser k-mesh as a check (9 atoms, 756 k-points): 62 s on 4 vCPUs (Intel Xeon).", "r²SCAN single point (9 atoms, 405 k-points): 18 s on 16 vCPUs (AMD EPYC).", "Together these used 20 vCPU-minutes."]}}